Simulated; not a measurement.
{"formula": "Ag3InF8", "space_group": "P1", "property": "electronic permittivity and Born charges", "method": {"name": "HSE06 perturbation theory, with the ions held, on the structure from r²SCAN, in its magnetic order", "program": "dft", "known_error": "In our tests of HSE06 on 15 magnetic insulators, beside four in which it gave no value or didn't finish, the electronic permittivity was typically 6% from the measured one, and no crystal's mean error was much over 10%, except in two compounds of Eu, whose values were 20 and 51% too high, but no tested crystal had a moment on a 4d or 5d metal."}, "notes": ["The indices and the reflectance, at normal incidence, hold well below the gap and above the vibrations, and the polarisability is by Clausius and Mossotti's relation. A single permittivity is a mean over directions, and the single index and the reflectance follow from the mean electronic permittivity. The principal indices are listed lowest first, and the birefringence is their spread.", "Tensors have x along a and y in the plane of a and b, and a Born tensor is that of the atom at its site's listed position, with a row for each direction of the field. An element's sites are numbered in the structure's order.", "The structure's stability wasn't tested in HSE06.", "The remaining notes are on the crystal's structure and ground state.", "r²SCAN can choose the wrong magnetic order, or give one to a crystal that really has none."], "caution": "Some of these results are doubtful; see the notes after them.", "structure": {"cell": {"a": 5.51, "b": 6.142, "c": 6.743, "alpha": 88.45, "beta": 87.12, "gamma": 63.69}, "sites": [["Ag", "1a", 0, 0, 0], ["Ag", "1a", 0.0008, 0.4886, 0.2507], ["Ag", "1a", 0.4933, 0.9981, 0.4943], ["In", "1a", 0.9852, 0.5216, 0.7461], ["F", "1a", 0.1884, 0.134, 0.7388], ["F", "1a", 0.2015, 0.1057, 0.2588], ["F", "1a", 0.222, 0.5729, 0.9437], ["F", "1a", 0.2361, 0.4817, 0.491], ["F", "1a", 0.7013, 0.551, 0.553], ["F", "1a", 0.7846, 0.9071, 0.7342], ["F", "1a", 0.7941, 0.4547, 0.0036], ["F", "1a", 0.7974, 0.8773, 0.2523]], "relaxed_in": "r²SCAN", "starting_structure": "a calculated one from the Alexandria database"}, "values": {"electronic_permittivity": 4.82, "refractive_index": 2.2, "principal_refractive_indices": [1.633, 2.161, 2.672], "birefringence": 1.039, "reflectance_below_the_gap": 0.14, "electronic_polarisability_Å3_per_formula_unit": 27.3, "electronic_permittivity_tensor": [[5.06, -0.26, -0.92], [-0.26, 2.69, 0.11], [-0.92, 0.11, 6.72]], "born_charges_e": [{"site": "Ag1", "mean": 1.08, "tensor": [[0.72, -0.41, 0.14], [0.4, 1.66, 0.02], [0.17, 0.54, 0.85]]}, {"site": "Ag2", "mean": 2.09, "tensor": [[1.39, -0.68, 0.38], [-0.04, 2.65, 0.03], [0.39, 0.21, 2.22]]}, {"site": "Ag3", "mean": 2.55, "tensor": [[2.48, -1.36, -0.11], [-0.87, 1.99, 0.06], [-0.06, 0.44, 3.18]]}, {"site": "In", "mean": 3.13, "tensor": [[2.25, -0.58, 0.14], [0.03, 3.28, 0.01], [-0.09, 0.01, 3.86]]}, {"site": "F1", "mean": -1.37, "tensor": [[-1.05, 0.78, 0.84], [0.1, -1.4, -0.14], [0.8, -1.13, -1.68]]}, {"site": "F2", "mean": -1.04, "tensor": [[-0.99, 0.68, -0.71], [0.24, -1.53, 0.27], [-0.23, 0.51, -0.6]]}, {"site": "F3", "mean": -1.15, "tensor": [[-0.89, 0.11, -0.06], [-0.18, -1.1, -0.11], [-0.21, -0.27, -1.45]]}, {"site": "F4", "mean": -0.99, "tensor": [[-0.83, 0.15, -0.18], [0.12, -0.81, -0.01], [-0.04, -0.09, -1.33]]}, {"site": "F5", "mean": -1.03, "tensor": [[-0.96, 0.1, -0.1], [0.13, -1.05, 0.08], [-0.06, 0.06, -1.07]]}, {"site": "F6", "mean": -1.16, "tensor": [[-0.79, 0.31, -0.39], [0.05, -1.2, 0.08], [-0.83, 0.8, -1.5]]}, {"site": "F7", "mean": -1.2, "tensor": [[-0.86, -0.07, -0.14], [-0.2, -0.87, -0.04], [-0.03, 0.1, -1.87]]}, {"site": "F8", "mean": -0.9, "tensor": [[-0.47, 0.95, 0.2], [0.21, -1.62, -0.26], [0.17, -1.18, -0.61]]}]}, "ground_state": {"method": "r²SCAN", "program": "dft", "energy_above_hull_meV_per_atom": 78, "magnetic_order": "antiferromagnetic"}, "notes_on_the_results": {"notes": ["Those differ slightly, which adds to the error of any difference between the runs, and can by itself fail a check.", "The field's first k-mesh was too coarse, so HSE06's response is from a finer one.", "Where the gap without exact exchange is narrow or closed, as it is here, HSE06's electronic permittivity can be far off.", "The remaining notes are on the crystal's structure and ground state.", "The crystal's relaxation began in space group C222 with 12 atoms in the primitive cell, and didn't keep that symmetry.", "Without a U, the gap in r²SCAN of a compound with moments on an open d shell can be several times too narrow."]}, "run_times": {"this_property": ["HSE06 single point (24 atoms, 24 k-points, spin-polarised): 63 s on 16 vCPUs (AMD EPYC).", "HSE06 DFPT permittivity and Born charges with their ground state (24 atoms, 24 k-points, spin-polarised): 85 min on 32 vCPUs (Intel Xeon).", "PBEsol+U single point, 4 runs (24 atoms, spin-polarised): from 32 s (18 k-points, light settings) to 39 s (24 k-points) on 4 vCPUs (Intel Xeon), summing to 2.4 min.", "PBEsol+U single point (24 atoms, 112 k-points, spin-polarised): 44 s on 16 vCPUs (Intel Xeon).", "PBEsol+U search for the lowest filling of the orbitals, 2 runs (24 atoms, 8 k-points, spin-polarised, light settings): 25 to 57 s each on 4 vCPUs (Intel Xeon).", "PBEsol+U single point with band energies, 2 runs (24 atoms, 112 k-points, spin-polarised): 49 s (bands at 59 k-points) and 86 s (bands at 197 k-points) on 16 vCPUs (AMD EPYC).", "HSE06 DFPT permittivity and Born charges with their ground state (24 atoms, 96 k-points, further k-points of its own for the field's response, spin-polarised): 2.7 h on 32 vCPUs (Intel Xeon).", "Together these used 133 vCPU-hours."]}}